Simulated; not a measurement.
{"formula": "ZrPtAu", "space_group": "I4mm", "property": "relaxed structure and formation energy", "method": {"name": "r²SCAN", "program": "dft", "known_error": "On alloys and other crystals with few anions or none in our tests, it missed measured formation enthalpies by 0.05 eV per atom and volumes by 1.5% on average. Its competing phases and elements may have used any of our builds. Put on one zero, their energies agreed within 0.13 meV per atom in nine of ten, but about one magnetic run in fifty ended in another state."}, "notes": ["A learned potential took the relaxation's first steps, and DFT finished it. No distortion of lower symmetry was looked for, except any that an order of spins or orbitals brings, so the crystal may be unstable against one.", "The values with spin–orbit coupling rest on a further run, with no atom moved. All the others leave it out.", "The hull is built from a list of measured and predicted phases of these elements, in the same method. Most of those were relaxed by a learned potential and then loosely by DFT, which in a few left the potential's cell as it was.", "In our tests the cohesive energies of 22 transition metals missed by 0.4 eV per atom on average, and a compound carries its elements' errors in proportion.", "The states at the Fermi level are averaged over about 0.1 eV.", "The formation energy is relative to ω-Zr (lower in r²SCAN than its usual form), fcc Pt and fcc Au."], "values": {"formation_energy_eV_per_atom": -0.96, "energy_above_hull_meV_per_atom": 16, "cohesive_energy_eV_per_atom": 5.89, "band_gap_eV": 0.0, "states_at_fermi_level_per_eV_per_atom": 0.35, "unenhanced_sommerfeld_coefficient_mJ_per_K2_per_mol_of_atoms": 0.82, "density_g_per_cm3": 14.82, "volume_Å3_per_atom": 18.05, "magnetic_order": "none", "formation_energy_with_spin_orbit_eV_per_atom": -0.955, "band_gap_with_spin_orbit_eV": 0.0, "states_at_fermi_level_with_spin_orbit_per_eV_per_atom": 0.36, "dimensions_of_bonding": 3, "is_polar": true, "nearest_neighbours_Å": {"Zr–Pt": 2.83, "Pt–Au": 2.84}, "neighbours": {"Zr": "5 Pt (4 at 2.83 and 1 at 3.02 Å), 5 Au (1 at 2.85 and 4 at 2.91 Å) and 4 Zr at 3.53 Å", "Pt": "5 Zr (4 at 2.83 and 1 at 3.02 Å) and 5 Au (1 at 2.84 and 4 at 2.92 Å)", "Au": "5 Pt (1 at 2.84 and 4 at 2.92 Å) and 5 Zr (1 at 2.85 and 4 at 2.91 Å)"}, "shortest_distances_of_other_pairs_Å": {"Pt–Pt": 3.53, "Au–Au": 3.53}, "lowest_mixture_of_other_formulas": [{"formula": "Zr2PtAu3", "space_group": "P4mm", "share_of_atoms": 0.667, "formation_energy_eV_per_atom": -0.811, "structure_is_from": "OQMD"}, {"formula": "Zr7Pt10", "space_group": "Cmce", "share_of_atoms": 0.172, "formation_energy_eV_per_atom": -1.187, "structure_is_from": "the Materials Project"}, {"formula": "ZrPt3", "space_group": "P6_3/mmc", "share_of_atoms": 0.162, "formation_energy_eV_per_atom": -1.119, "structure_is_from": "the Materials Project"}], "energy_above_that_mixture_meV_per_atom": -34}, "structure": {"cell": {"a": 3.526, "c": 8.709}, "sites": [["Zr", "2a", 0, 0, 0], ["Pt", "2a", 0, 0, 0.3468], ["Au", "2a", 0, 0, 0.6727]], "relaxed_in": "r²SCAN", "before_relaxation": {"source": "a calculated one from the Open Quantum Materials Database", "space_group": "I4mm", "cell": {"a": 3.537, "c": 8.771}, "sites": [["Zr", "2a", 0, 0, 0], ["Pt", "2a", 0, 0, 0.3474], ["Au", "2a", 0, 0, 0.6729]]}}, "notes_on_the_results": {"notes": ["The crystal lies 16 meV per atom above another structure of this formula, one from Alexandria in space group Cmcm. That structure has a formation energy of −0.975 eV per atom and 18.1 Å³ per atom, and is listed with 6 atoms in its primitive cell. On its own mesh of k-points, that structure's gap is zero in r²SCAN.", "No lower state came from starting with parallel spins."]}, "run_times": {"relaxation_and_ground_state": ["The learned potential PET-MAD, first guess at the structure, which DFT may not use (3 atoms): 12 s on 4 vCPUs (AMD EPYC).", "r²SCAN single point, 4 runs (3 atoms): from 7 s (576 k-points, light settings) to 12 s (576 k-points, spin-polarised, light settings) on 4 vCPUs (Intel Xeon), summing to 40 s.", "r²SCAN relaxation (3 atoms, 864 k-points, 5 steps): 14 s on 4 vCPUs (Intel Xeon).", "r²SCAN relaxation (3 atoms, 4,000 k-points, 5 steps): 20 s on 16 vCPUs (Intel Xeon).", "r²SCAN single point with band energies (3 atoms, 864 k-points, bands at 348 k-points): 23 s on 4 vCPUs (Intel Xeon).", "r²SCAN single point with density of states (3 atoms, 3,087 k-points): 23 s on 4 vCPUs (Intel Xeon).", "r²SCAN+SOC single point with density of states (3 atoms, 3,087 k-points): 40 s on 16 vCPUs (Intel Xeon).", "Together these used 23 vCPU-minutes."]}}